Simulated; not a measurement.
{"formula": "LaCrAsO", "space_group": "P4/nmm", "property": "Bader charges", "method": {"name": "r²SCAN, with Bader's analysis of the density", "program": "our DFT code", "known_error": "In our tests on over 100 crystals, our DFT code's and VASP's mean charges of an element differed by 0.01 e in the median, and by about 0.3 e at most, in perchlorates, where our DFT code's match a calculation with all the electrons."}, "notes": ["A Bader charge is not an oxidation state: in a salt it's usually smaller, and in an alloy it also counts how the atoms share the space.", "Our own script averages the atoms' charges, and gives any maximum of the density on a bond between two like atoms of a non-metal or metalloid to those atoms.", "Electrons between the atoms, as in an electride, count as an atom's unless the density has a maximum there.", "The remaining notes are on the crystal's structure and ground state.", "r²SCAN can give a metal moments that are too large, or that the real one lacks, and can choose the wrong order."], "values": {"mean_charges_e": {"La": 2.0, "Cr": 0.75, "As": -1.4, "O": -1.35}, "mean_basin_volumes_Å3": {"La": 19.7, "Cr": 13.8, "As": 28.7, "O": 13.3}}, "structure": {"origin_choice": 2, "cell": {"a": 4.074, "c": 9.11}, "sites": [["La", "2c", 0.25, 0.25, 0.3658], ["Cr", "2a", 0.75, 0.25, 0], ["As", "2c", 0.25, 0.25, 0.8347], ["O", "2b", 0.75, 0.25, 0.5]], "relaxed_in": "r²SCAN", "starting_structure": "a measured one from the Crystallography Open Database"}, "ground_state": {"method": "r²SCAN", "program": "our DFT code", "energy_above_hull_meV_per_atom": 0, "magnetic_order": "antiferromagnetic"}, "run_times": {"this_property": ["Our DFT code, r²SCAN single point with Bader charges (16 atoms, 288 k-points, spin-polarised): 22 s on 16 vCPUs (AMD EPYC)."]}}